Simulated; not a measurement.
{"material": "amorphous Sb₂₂As₁₃P₁₀Se₅₅", "family": "selector and phase-change alloys", "design": {"base": "Se", "second": "P", "second_percent": 10, "third": "As", "third_percent": 13, "fourth": "Sb", "fourth_percent": 22}, "nominal_atomic_percent": {"As": 13.0, "P": 10.0, "Sb": 22.0, "Se": 55.0}, "method": "One cell of this glass, which learned potentials quenched from the melt and DFT then relaxed. One cell's values scatter about the glass's. The melts were cooled under a load, which was chosen to bring six trial glasses near their measured densities. So fast a quench leaves more disorder than a real glass has, and the composition may really crystallise or unmix. VASP then calculated the cells in r²SCAN+rVV10 at one k-point, without spin. A cell counts as relaxed if no force is over 0.15 eV/Å. A learned potential proposes how the ions follow a strain or a field, and directions in which it slides are pinned. That can leave one cell's modulus a fifth too high. The moduli are Voigt's averages, an upper bound. Neighbours are counted within 0.4 Å of the sum of their covalent radii but not across four-membered rings, and their means are over the atoms. The mean bond length averages each kind of bond's median. The formation energy is from the elements' crystals and molecules, whose runs had their own cutoff and k-meshes, with no correction. The electrons' responses are plain r²SCAN's. The spectrum is of independent electrons on a finer mesh, with the empty bands raised by HSE06's shift. Tauc's line is fitted where α is 100,000 to 400,000 per cm. The index is at 1550 nm, from that spectrum alone. The index leaves out the defects' absorption, below the Tauc gap or under 0.25 eV in r²SCAN. A nearly gapless cell's index can be a fifth from the others'.", "check_against_measurements": {"summary": "Against measurements on chalcogenide films and glasses, this method's mean error, and its root-mean-square error in a change, were: density 3% low and 4% (32 cases, and 1 with no value); Young's modulus 14% low and 20% (32 cases); index 7% high and 11% (18 cases); dielectric constant κ 4% high and 24% (8 cases, and 2 with no value); Tauc gap 22% low and 29% (27 cases). Over amorphous materials of all sorts, they were 1% high and 2% for 50 bond lengths, and 1% high and 13% for 53 coordination numbers. Between like materials the Tauc gap did no better than predicting no change. There were too few cases to judge dielectric constant κ. No formation energy or thermal conductivity was compared.", "properties": {"density": {"bar": "met", "least_change_taken_as_resolved": "10%"}, "Young's modulus": {"bar": "missed, with an error in a change of 20%, against a bar of 13% and 44% for predicting no change", "least_change_taken_as_resolved": "22%"}, "refractive index": {"bar": "missed, with an error in a change of 11%, against a bar of 3.5% and 22% for predicting no change", "least_change_taken_as_resolved": "13%"}, "mean bond length": {"bar": "missed, with an error in a change of 2.7% among films, against a bar of 2% and 22% for predicting no change", "least_change_taken_as_resolved": "4%"}, "mean coordination number": {"bar": "missed, with an error in a change of 13% (15% among films), against a bar of 10% and 69% for predicting no change", "least_change_taken_as_resolved": "17%"}}, "failed": {"Tauc gap, between like materials": "an error in a change of 29%, against a bar of 9% and 24% for predicting no change"}}, "atoms_in_the_cell": {"As": 13, "P": 10, "Sb": 23, "Se": 56}, "density_g_per_cm3": 4.76, "youngs_modulus_gpa": 19.853, "mean_coordination": 2.51, "mean_bond_length_angstrom": 2.515, "formation_energy_ev_per_atom": -0.098, "static_dielectric_constant": 20.437, "refractive_index": 3.144, "tauc_gap_ev": 1.365, "bulk_modulus_gpa": 15.356, "shear_modulus_gpa": 7.728, "electronic_dielectric_constant": 9.369, "hse06_gap_between_levels_at_gamma_ev": 1.437, "failures": [], "structure_from_the_learned_potential": {"cubic_cell_side_angstrom": 14.239, "positions_angstrom": {"As": [[6.441, 12.911, 13.131], [12.251, 11.153, 14.124], [10.509, 0.105, 7.207], [4.99, 9.177, 3.284], [1.001, 12.72, 5.468], [2.421, 7.251, 0.498], [7.125, 6.647, 4.843], [2.8, 10.406, 8.169], [2.021, 7.066, 9.549], [0.045, 12.557, 13.675], [5.414, 3.34, 4.632], [14.016, 8.207, 9.595], [1.296, 4.68, 9.285]], "P": [[9.46, 10.019, 2.767], [6.638, 14.163, 0.904], [0.649, 10.376, 9.317], [14.012, 7.599, 7.294], [11.076, 2.976, 0.023], [2.874, 8.774, 2.249], [13.321, 4.343, 11.836], [1.297, 4.567, 11.626], [8.914, 14.141, 11.085], [1.867, 2.492, 12.203]], "Sb": [[7.545, 12.83, 4.558], [4.185, 11.145, 10.978], [3.054, 14.172, 4.394], [9.851, 9.59, 6.842], [5.687, 9.511, 13.869], [8.673, 1.912, 8.035], [12.949, 11.811, 8.107], [6.159, 13.267, 8.287], [11.995, 8.17, 4.087], [12.374, 3.335, 8.198], [9.182, 1.887, 3.414], [2.375, 3.75, 2.467], [0.219, 10.83, 2.796], [8.271, 6.579, 13.752], [12.497, 3.219, 3.959], [8.027, 3.579, 12.051], [7.632, 6.739, 8.752], [1.671, 2.825, 6.278], [9.139, 13.559, 1.185], [13.29, 0.6, 12.549], [4.688, 5.121, 10.769], [11.563, 5.381, 0.851], [10.311, 10.962, 10.833]], "Se": [[9.692, 5.598, 11.837], [13.503, 5.219, 2.587], [10.138, 13.592, 13.002], [6.82, 5.244, 6.732], [10.986, 9.076, 9.176], [6.867, 0.657, 11.781], [2.564, 10.911, 1.614], [10.109, 4.268, 3.805], [9.96, 1.834, 10.488], [3.366, 12.696, 9.005], [10.439, 7.209, 5.926], [1.073, 0.879, 10.843], [13.226, 6.146, 13.208], [11.291, 10.81, 3.795], [3.436, 3.885, 8.68], [8.903, 10.924, 0.819], [3.897, 5.64, 1.444], [3.831, 1.204, 6.457], [1.388, 8.084, 3.639], [9.979, 4.038, 7.482], [6.676, 3.878, 9.7], [6.728, 4.838, 3.249], [4.077, 12.968, 12.853], [3.96, 2.486, 12.578], [3.723, 8.055, 12.878], [7.617, 8.692, 12.361], [12.448, 5.34, 9.915], [13.456, 9.356, 0.918], [1.169, 10.918, 11.358], [0.885, 1.459, 4.117], [5.826, 12.675, 2.417], [7.895, 10.113, 4.336], [0.605, 2.195, 14.047], [6.187, 5.087, 13.308], [6.677, 11.408, 9.981], [4.568, 2.248, 2.649], [0.451, 13.698, 7.561], [8.877, 3.03, 0.483], [2.702, 4.766, 4.853], [6.304, 8.011, 1.635], [9.886, 7.933, 2.243], [10.923, 0.477, 4.873], [5.495, 12.145, 5.961], [8.812, 12.642, 7.362], [5.291, 7.414, 9.586], [13.989, 13.208, 1.756], [12.121, 12.871, 10.328], [11.938, 1.616, 1.576], [13.366, 4.621, 6.194], [11.836, 9.579, 12.368], [13.471, 9.428, 6.137], [4.844, 7.528, 4.964], [2.408, 10.781, 5.9], [2.083, 7.464, 7.195], [7.422, 9.004, 7.447], [7.26, 1.61, 5.234]]}}, "structure_relaxed_by_dft": {"cubic_cell_side_angstrom": 14.371, "positions_angstrom": {"As": [[6.667, 13.124, 13.227], [12.582, 11.174, 14.161], [10.679, 0.275, 7.062], [5.061, 9.142, 3.431], [0.625, 12.616, 5.632], [2.472, 7.372, 0.492], [7.13, 6.373, 4.714], [2.861, 10.49, 8.134], [2.119, 7.051, 9.775], [0.372, 12.439, 13.699], [4.964, 3.06, 4.77], [14.229, 8.163, 9.765], [1.35, 4.664, 9.565]], "P": [[9.697, 10.379, 2.723], [6.602, 0.122, 0.805], [0.734, 10.327, 9.316], [14.364, 7.539, 7.466], [11.355, 3.014, 0.202], [2.975, 8.78, 2.319], [13.603, 4.216, 12.237], [1.443, 4.469, 11.918], [9.19, 14.353, 11.172], [2.052, 2.369, 12.311]], "Sb": [[7.572, 12.967, 4.427], [4.561, 11.198, 10.901], [2.45, 14.152, 4.261], [9.923, 9.736, 6.795], [5.744, 9.684, 14.301], [9.097, 2.129, 8.221], [13.109, 11.74, 8.214], [6.456, 13.494, 8.181], [12.04, 8.218, 3.85], [12.859, 3.76, 8.535], [8.354, 2.376, 3.533], [2.098, 3.863, 2.451], [0.289, 10.86, 2.802], [8.182, 6.851, 13.842], [12.055, 3.324, 4.223], [8.208, 3.737, 12.094], [7.754, 6.761, 8.621], [1.413, 2.779, 6.259], [9.217, 14.33, 1.086], [13.676, 0.33, 12.642], [4.807, 5.147, 10.767], [11.461, 5.541, 0.809], [10.506, 10.876, 10.954]], "Se": [[9.794, 5.902, 12.064], [13.045, 5.549, 2.895], [10.228, 13.658, 13.091], [6.947, 5.087, 6.713], [11.13, 9.111, 9.149], [7.121, 0.742, 11.834], [2.713, 10.93, 1.738], [9.808, 4.501, 3.8], [10.305, 1.947, 10.582], [3.473, 12.689, 9.058], [10.302, 7.441, 5.643], [1.176, 0.876, 10.839], [13.627, 5.926, 13.712], [11.499, 11.051, 3.837], [3.394, 3.776, 8.819], [9.088, 11.451, 0.932], [3.792, 5.574, 1.393], [3.39, 1.042, 6.367], [1.452, 8.14, 3.703], [10.44, 4.219, 7.59], [6.814, 3.86, 9.774], [6.438, 4.451, 3.231], [4.324, 12.986, 12.837], [4.151, 2.367, 12.561], [3.954, 8.132, 13.135], [7.488, 8.978, 12.513], [12.643, 5.427, 10.499], [13.719, 9.366, 0.923], [1.326, 10.71, 11.371], [0.468, 1.502, 4.152], [5.831, 13.002, 2.348], [8.049, 10.307, 4.266], [0.906, 1.892, 14.172], [6.299, 5.092, 13.407], [6.986, 11.661, 9.93], [4.078, 2.099, 2.699], [0.387, 13.729, 7.723], [9.106, 2.717, 0.447], [2.399, 4.767, 4.899], [6.495, 8.042, 1.818], [10.109, 8.314, 1.961], [10.511, 0.836, 4.732], [5.632, 12.255, 6.003], [9.009, 12.917, 7.328], [5.392, 7.361, 9.455], [14.227, 13.203, 1.612], [12.218, 12.871, 10.358], [12.349, 2.009, 1.914], [13.335, 5.664, 6.73], [12.089, 9.512, 12.462], [13.68, 9.169, 6.238], [4.95, 7.364, 5.023], [2.415, 10.952, 5.885], [2.262, 7.315, 7.378], [7.509, 9.065, 7.445], [6.8, 1.539, 5.488]]}}, "run_times": ["melt and quench on a learned NEP in LAMMPS, and an anneal on PET-MAD-S 1.6, 6 runs (98 to 102 atoms): 1,083 to 1,347 s each on 4 vCPUs (AMD EPYC).", "r²SCAN+rVV10 relaxation in VASP, 6 runs (98 to 102 atoms): 519 to 1,763 s each on 16 vCPUs (AMD EPYC, Intel Xeon).", "r²SCAN response to a field in VASP, 4 runs (98 to 102 atoms): 1,287 to 3,943 s each on 16 vCPUs (AMD EPYC, Intel Xeon).", "r²SCAN+rVV10 force constants in VASP, 4 runs (98 to 102 atoms): 393 to 670 s each on 16 vCPUs (AMD EPYC, Intel Xeon).", "r²SCAN+rVV10 elastic constants in VASP, 6 runs (98 to 102 atoms): 600 to 1,139 s each on 16 vCPUs (AMD EPYC, Intel Xeon).", "HSE06 levels in VASP, 4 runs (98 to 102 atoms): 195 to 234 s each on 16 vCPUs (Intel Xeon).", "r²SCAN optical spectrum in VASP, 4 runs (98 to 102 atoms): 426 to 495 s each on 16 vCPUs (Intel Xeon)."]}